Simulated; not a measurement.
{"material": "amorphous SiO₂/largely crystalline HfO₂ with an oxide layer of P", "family": "dipole layers between amorphous silica and largely crystalline hafnia", "design": {"dopant": "P", "codopant": null, "share": 50}, "added_cations_1e14_per_cm2": {"P": 7.26}, "method": "Learned potentials made this structure. NEP89 quenched the two films, and PET-MAD relaxed them, and then, with every mass set to 25 u, melted the middle of the stack at 5000 K, held it at 3200 K for 4.5 ps, cooled it to 1400 K in 9 ps and then to 100 K, and relaxed it. r²SCAN at 500 eV (PAW, Γ point, dipole correction) then relaxed it for up to 12 steps, towards 0.12 eV/Å. Atoms tagged 0 stayed where the potentials put them, and those tagged 2 moved as one body. The undoped stacks' and crystalline oxides' values were calculated beforehand in the DFT code, with the same PAW files. A threshold shift is the vacuum step of a blank, which is the same stack with a layer of HfO₂, less this stack's. In trials with P alone, no chain of bonds joined the silica to the hafnia in 3 of 16 cells. The shift of such a cell is that of two separate faces with the oxide between them, and not of a bonded gate stack.", "check_against_measurements": "This method missed its check: for six elements, differences between mean shifts were 0.32 V off, where 0.25 was allowed and predicting no change gives 0.44. That supports a large change's direction, and not its size. The other quantities are unchecked. No measured shift was compared for P.", "limits": "There is no silicon channel, gate metal or fixed charge, and the layer was put at the interface by hand. The potentials have no explicit long-range electrostatics. PET-MAD's energies favour large dipoles more than r²SCAN's do, so it probably exaggerates differences between layers. The slab's free faces can set its gap. The melt's height is fixed by an assumed volume for each oxide, which the added thickness mostly repeats.", "note": "This is one small glass. Its step scatters from glass to glass by 0.6 to 1.2 V, depending on the layer, so only the mean of many is a prediction. A state's shares are as the DFT code divides it among the atoms, and another division would give other shares.", "zero_of_the_shifts": "The blank only adds HfO₂ to HfO₂, which should shift nothing, yet its vacuum step lies 0.26 ± 0.05 V from that of the stack with no layer, for an unknown cause. So the zero of these shifts is unsure by about that much, and those from the blank were mostly more negative than the measured ones.", "threshold_shift_of_all_cells_V": {"mean": -0.386, "standard_error": 0.126, "cells": 123, "mean_from_the_stack_with_no_layer": -0.117}, "r2SCAN": {"vacuum_step_hafnia_less_silica_eV": 1.079, "slab_gap_eV": 2.192, "highest_filled_state_shares": {"O": 0.96, "Si": 0.0, "Hf": 0.04, "P": 0.0}, "lowest_empty_state_shares": {"O": 0.56, "Si": 0.09, "Hf": 0.0, "P": 0.35}, "threshold_shift_V": -2.698, "largest_force_left_eV_per_angstrom": 0.406, "dopants": {"P": {"effective_coordination_number": 3.71, "oxygen_bond_angstrom": 1.525, "share_of_its_oxygens_on_Si": 0.37, "share_of_its_oxygens_on_Hf": 0.5}}, "Si_O_Si_bridges": 44, "oxygens_on_one_Si": 10, "O_O_bonds": 0}, "structure_from_the_learned_potentials": {"cell_angstrom": [10.5, 10.5, 31.0], "elements": "O O O O O O Si Si O Si Si O Si Si O O O Si O O O O O Si O Si O O O O O O Si O O Si Si Si O Si O O O O Si O O O Si O O Si Si Si O Si O O O Si O Si O O O Si O O O Si O O O Hf O Hf O O Hf O O O O O Hf Hf O O O O O O Hf O Hf O O O O Hf O O O O O O Hf Hf Hf Hf O O Hf O O O Hf Hf O O O Hf O O O Hf Hf Hf O Hf O O O Hf Hf O O Hf O O O O O Hf O O P O P P O P P O O O O O O O O P O O O P O P O O O O", "tags": "0100101101011100000011111000011001011101100101010000111000100011111111112112211222121222121121121111222111121211222221222121222221211211121121111111111111111111111111111111", "positions_angstrom": [[6.141, 8.973, 7.682], [10.332, 5.342, 10.951], [9.391, 1.949, 9.442], [10.166, 5.298, 6.636], [1.022, 7.667, 10.219], [6.963, 2.756, 8.794], [8.363, 3.199, 9.537], [3.853, 9.009, 13.413], [1.742, 6.793, 5.864], [4.849, 8.679, 10.634], [8.683, 5.002, 7.242], [6.581, 8.684, 10.644], [9.554, 4.32, 11.937], [6.216, 7.688, 14.936], [5.403, 3.307, 6.836], [3.148, 7.397, 8.04], [1.824, 9.548, 8.365], [3.17, 6.574, 6.636], [3.683, 3.306, 8.814], [4.172, 9.455, 9.431], [6.43, 9.357, 15.049], [0.066, 3.147, 12.45], [4.48, 7.13, 10.614], [3.181, 3.967, 10.243], [8.57, 7.501, 11.835], [0.199, 6.823, 6.386], [8.494, 9.266, 6.958], [4.538, 7.1, 5.907], [6.724, 8.22, 5.386], [2.406, 2.978, 11.215], [0.842, 1.006, 10.982], [7.877, 6.436, 7.02], [0.592, 8.653, 8.952], [2.25, 5.277, 9.99], [10.077, 9.801, 9.435], [9.966, 0.677, 10.225], [1.473, 7.297, 13.664], [7.279, 10.31, 14.118], [7.638, 0.006, 9.196], [7.442, 10.297, 10.937], [7.647, 5.05, 16.735], [3.407, 5.007, 6.887], [8.854, 4.558, 8.815], [1.735, 6.266, 12.426], [5.357, 8.448, 6.325], [9.741, 10.45, 17.08], [4.016, 9.436, 6.667], [3.78, 10.484, 14.152], [8.147, 7.855, 6.176], [7.968, 3.675, 6.556], [6.979, 1.038, 6.849], [7.304, 10.127, 7.669], [1.276, 2.167, 12.001], [5.265, 5.755, 10.268], [7.304, 9.766, 12.617], [4.506, 4.257, 7.803], [0.11, 7.644, 7.788], [5.345, 5.358, 8.716], [10.349, 7.453, 13.783], [3.329, 9.028, 8.115], [9.567, 7.525, 5.408], [6.842, 2.643, 7.184], [8.313, 3.603, 11.131], [2.373, 5.989, 17.319], [4.456, 9.48, 11.963], [8.903, 6.85, 13.349], [6.21, 1.023, 11.185], [4.826, 7.88, 13.987], [4.532, 4.542, 11.009], [1.22, 6.188, 10.863], [2.308, 8.614, 13.193], [8.864, 0.417, 11.37], [10.292, 3.549, 25.612], [5.112, 9.969, 21.189], [4.969, 8.071, 21.377], [10.29, 10.239, 24.086], [5.041, 9.121, 23.799], [6.746, 5.315, 21.991], [5.004, 6.154, 21.335], [5.04, 6.399, 23.6], [5.041, 3.869, 23.79], [6.789, 3.55, 25.609], [4.12, 1.003, 17.428], [8.54, 9.124, 23.794], [4.86, 2.969, 21.584], [6.79, 4.988, 24.08], [10.293, 6.355, 25.552], [10.288, 1.106, 25.563], [6.817, 2.676, 21.891], [1.54, 9.119, 23.795], [10.196, 5.054, 21.915], [1.941, 0.228, 19.523], [1.54, 7.647, 25.183], [3.287, 10.279, 21.988], [5.933, 1.16, 18.493], [8.541, 3.874, 23.797], [5.526, 9.605, 19.153], [1.777, 4.4, 19.608], [6.166, 2.953, 17.74], [1.054, 10.108, 17.882], [5.048, 1.148, 23.602], [8.54, 6.402, 23.597], [3.288, 8.795, 25.614], [6.691, 6.777, 19.85], [0.078, 8.971, 19.318], [9.194, 7.839, 21.027], [7.979, 3.489, 18.175], [1.54, 2.4, 25.188], [5.444, 7.654, 18.641], [5.04, 7.648, 25.186], [8.884, 2.269, 16.729], [7.736, 1.931, 19.459], [10.293, 4.986, 24.08], [3.291, 6.352, 25.555], [1.545, 6.396, 23.597], [10.289, 8.796, 25.61], [3.29, 10.233, 24.085], [8.252, 1.464, 21.408], [6.79, 6.356, 25.554], [6.791, 8.797, 25.612], [8.542, 1.154, 23.602], [1.647, 0.8, 21.339], [1.542, 3.867, 23.793], [7.276, 0.347, 17.125], [3.292, 3.547, 25.611], [3.292, 4.985, 24.081], [8.54, 7.652, 25.182], [5.042, 2.402, 25.184], [3.293, 1.105, 25.555], [8.448, 5.943, 21.095], [1.537, 1.147, 23.605], [3.934, 6.701, 19.512], [2.802, 2.459, 21.546], [6.791, 10.239, 24.087], [3.432, 4.887, 18.695], [0.036, 9.9, 21.739], [3.389, 4.947, 22.007], [8.541, 2.401, 25.189], [7.7, 7.377, 14.23], [8.632, 4.718, 19.581], [6.795, 1.107, 25.562], [8.652, 10.223, 20.236], [3.065, 1.979, 15.358], [1.312, 3.926, 21.403], [4.511, 2.424, 12.514], [3.412, 3.419, 17.292], [5.632, 1.528, 12.5], [1.555, 10.413, 15.366], [6.373, 5.82, 16.541], [3.052, 1.999, 16.997], [8.521, 0.458, 14.953], [2.571, 7.301, 16.607], [8.605, 0.779, 16.537], [6.782, 6.117, 10.826], [0.057, 2.235, 21.29], [8.98, 5.235, 13.157], [1.578, 8.353, 17.102], [2.14, 6.938, 15.099], [6.856, 10.461, 21.994], [4.873, 4.261, 20.089], [5.313, 5.588, 17.596], [2.469, 0.758, 14.586], [8.402, 7.517, 9.339], [1.877, 1.399, 13.307], [6.378, 1.269, 13.782], [7.702, 7.349, 10.586], [3.977, 7.856, 16.742], [9.719, 9.193, 20.558], [5.014, 1.404, 20.296], [6.614, 7.435, 16.675], [5.856, 5.941, 15.091], [1.655, 1.594, 17.382]]}, "structure_after_r2SCAN": {"cell_angstrom": [10.5, 10.5, 31.0], "elements": "O O O O O O Si Si O Si Si O Si Si O O O Si O O O O O Si O Si O O O O O O Si O O Si Si Si O Si O O O O Si O O O Si O O Si Si Si O Si O O O Si O Si O O O Si O O O Si O O O Hf O Hf O O Hf O O O O O Hf Hf O O O O O O Hf O Hf O O O O Hf O O O O O O Hf Hf Hf Hf O O Hf O O O Hf Hf O O O Hf O O O Hf Hf Hf O Hf O O O Hf Hf O O Hf O O O O O Hf O O P O P P O P P O O O O O O O O P O O O P O P O O O O", "tags": "0100101101011100000011111000011001011101100101010000111000100011111111112112211222121222121121121111222111121211222221222121222221211211121121111111111111111111111111111111", "positions_angstrom": [[6.141, 8.973, 7.682], [10.267, 5.268, 10.87], [9.391, 1.949, 9.442], [10.166, 5.298, 6.636], [0.956, 7.655, 10.214], [6.963, 2.756, 8.794], [8.355, 3.193, 9.541], [3.633, 8.942, 13.403], [1.742, 6.793, 5.864], [4.828, 8.708, 10.67], [8.683, 5.002, 7.242], [6.541, 8.663, 10.627], [9.474, 4.3, 11.912], [5.952, 7.511, 14.925], [5.403, 3.307, 6.836], [3.148, 7.397, 8.04], [1.824, 9.548, 8.365], [3.17, 6.574, 6.636], [3.683, 3.306, 8.814], [4.172, 9.455, 9.431], [6.24, 9.169, 14.963], [-0.082, 3.088, 12.43], [4.436, 7.165, 10.651], [3.098, 4.016, 10.2], [8.468, 7.472, 11.838], [0.199, 6.823, 6.386], [8.494, 9.266, 6.958], [4.538, 7.1, 5.907], [6.724, 8.22, 5.386], [2.121, 3.154, 11.078], [0.839, 0.991, 10.93], [7.877, 6.436, 7.02], [0.592, 8.653, 8.952], [2.233, 5.377, 9.908], [10.077, 9.801, 9.435], [9.946, 0.668, 10.225], [1.264, 7.302, 13.59], [6.95, 10.266, 14.088], [7.638, 0.006, 9.196], [7.44, 10.273, 10.951], [6.943, 4.889, 16.91], [3.407, 5.007, 6.887], [8.854, 4.558, 8.815], [1.522, 6.173, 12.426], [5.357, 8.448, 6.325], [8.886, 10.226, 17.168], [4.016, 9.436, 6.667], [3.4, 10.325, 14.226], [8.147, 7.855, 6.176], [7.968, 3.675, 6.556], [6.979, 1.038, 6.849], [7.304, 10.127, 7.669], [1.175, 2.202, 11.934], [5.191, 5.765, 10.281], [7.286, 9.749, 12.606], [4.506, 4.257, 7.803], [0.11, 7.644, 7.788], [5.345, 5.358, 8.716], [10.147, 7.467, 13.751], [3.329, 9.028, 8.115], [9.567, 7.525, 5.408], [6.842, 2.643, 7.184], [8.226, 3.605, 11.105], [1.74, 5.812, 17.156], [4.433, 9.571, 12.016], [8.724, 6.799, 13.365], [6.131, 0.837, 11.019], [4.583, 7.787, 13.931], [4.433, 4.563, 11.005], [1.129, 6.154, 10.837], [2.175, 8.487, 12.911], [8.854, 0.408, 11.366], [9.282, 3.293, 25.658], [4.141, 9.782, 21.24], [4.084, 7.839, 21.14], [9.28, 9.984, 24.132], [4.031, 8.866, 23.845], [5.7, 5.026, 22.045], [3.975, 5.889, 21.414], [4.03, 6.144, 23.646], [4.031, 3.614, 23.836], [5.779, 3.294, 25.655], [3.367, 0.655, 17.495], [7.53, 8.869, 23.84], [3.933, 2.705, 21.647], [5.78, 4.732, 24.126], [9.283, 6.1, 25.598], [9.278, 0.85, 25.609], [5.879, 2.397, 21.927], [0.53, 8.864, 23.841], [9.244, 4.834, 21.98], [0.939, 0.011, 19.626], [0.53, 7.392, 25.23], [2.296, 10.031, 22.028], [5.133, 0.95, 18.578], [7.531, 3.619, 23.844], [4.75, 9.45, 19.234], [0.9, 4.311, 19.638], [5.261, 2.808, 17.905], [0.091, 9.685, 18.102], [4.038, 0.893, 23.648], [7.53, 6.146, 23.643], [2.278, 8.54, 25.66], [5.898, 6.5, 19.916], [-0.872, 8.582, 19.503], [8.188, 7.614, 21.24], [7.095, 3.323, 18.33], [0.53, 2.145, 25.234], [4.581, 7.472, 18.878], [4.03, 7.393, 25.232], [8.223, 2.163, 16.991], [6.859, 1.681, 19.539], [9.283, 4.73, 24.126], [2.281, 6.097, 25.602], [0.535, 6.141, 23.644], [9.279, 8.541, 25.657], [2.28, 9.978, 24.132], [7.332, 1.19, 21.482], [5.78, 6.1, 25.601], [5.781, 8.542, 25.658], [7.532, 0.898, 23.649], [0.661, 0.634, 21.453], [0.532, 3.612, 23.84], [6.474, 0.334, 17.058], [2.282, 3.291, 25.657], [2.282, 4.73, 24.127], [7.53, 7.396, 25.228], [4.032, 2.146, 25.231], [2.283, 0.849, 25.601], [7.445, 5.713, 21.238], [0.527, 0.892, 23.651], [3.028, 6.399, 19.53], [1.842, 2.262, 21.589], [5.781, 9.984, 24.133], [2.564, 4.616, 18.689], [-0.992, 9.718, 21.833], [2.341, 4.768, 22.051], [7.531, 2.146, 25.235], [7.43, 7.132, 14.202], [7.738, 4.45, 19.771], [5.785, 0.851, 25.609], [7.699, 9.941, 20.25], [2.411, 1.693, 15.451], [0.388, 3.792, 21.435], [4.127, 2.022, 11.97], [2.319, 2.95, 17.532], [5.214, 1.12, 12.22], [0.884, 10.202, 14.652], [5.74, 5.734, 16.601], [2.223, 1.532, 17.056], [7.958, 0.617, 15.025], [1.992, 7.213, 16.644], [7.872, 0.724, 16.642], [6.712, 6.102, 10.807], [-0.891, 2.049, 21.346], [8.902, 5.203, 13.12], [0.843, 8.167, 17.028], [1.913, 7.049, 15.041], [5.886, 10.202, 22.038], [3.909, 4.045, 20.173], [4.571, 5.529, 17.538], [2.014, 0.598, 14.416], [8.358, 7.49, 9.34], [1.914, 1.518, 13.168], [5.804, 0.984, 13.6], [7.641, 7.322, 10.578], [3.31, 7.841, 17.029], [8.724, 8.921, 20.698], [4.065, 1.186, 20.336], [6.074, 7.32, 16.66], [5.446, 5.806, 15.074], [0.861, 0.894, 17.183]]}, "run_times": ["melt and quench of 2 cells with the learned potential PET-MAD, 64 runs (172 atoms): 2,562 to 6,478 s each on 4 vCPUs (AMD EPYC, Intel Xeon).", "r²SCAN relaxation, 127 runs (172 atoms): 106 to 929 s each on 16 vCPUs (AMD EPYC, Intel Xeon).", "HSE06 single point, 4 runs (172 atoms): 365 to 768 s each on 16 vCPUs (AMD EPYC, Intel Xeon)."]}